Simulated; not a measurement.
{"formula": "La7CuBr12", "space_group": "R-3", "property": "electric field gradients and quadrupole couplings", "method": {"name": "r²SCAN+rVV10", "program": "dft", "known_error": "In our tests on 74 crystals, 83 quadrupole couplings of various elements lay typically 10% from the measured ones, and within 25% four times in five, though small ones can be far off."}, "notes": ["The gradients are for atoms at rest. Vzz is the tensor's principal value of largest size. A coupling is the size of eQVzz/h, for the isotope's tabulated quadrupole moment Q (Stone, IAEA, INDC(NDS)-0833, 2021). A site's number counts its element's sites in the structure's order.", "The remaining notes are on the crystal's structure and ground state.", "r²SCAN binds monovalent Cu in halides too weakly against divalent Cu and the metal, by 0.3 to 0.5 eV for each Cu atom in our tests against measurement. So it makes the real CuCl, CuBr and CuI unstable, and halides with less Cu too stable."], "caution": "Some of these results are doubtful; see the notes after them.", "structure": {"cell": {"a": 15.37, "c": 10.043}, "sites": [["La", "3a", 0, 0, 0], ["La", "18f", 0.0448, 0.1674, 0.3304], ["Cu", "3b", 0, 0, 0.5], ["Br", "18f", 0.0286, 0.5915, 0.1625], ["Br", "18f", 0.0513, 0.1922, 0.8506]], "relaxed_in": "r²SCAN+rVV10", "starting_structure": "a calculated one from the Alexandria database"}, "values": {"sites": {"La1": {"Vzz_1e21_V_per_m2": -0.28, "asymmetry": 0.0, "isotope": "139La", "quadrupole_coupling_size_MHz": 1.4, "highest_NQR_line_MHz": 0.299}, "La2": {"Vzz_1e21_V_per_m2": -8.36, "asymmetry": 0.13, "isotope": "139La", "quadrupole_coupling_size_MHz": 41.6, "highest_NQR_line_MHz": 8.9}, "Cu": {"Vzz_1e21_V_per_m2": 1.89, "asymmetry": 0.0, "Vzz_axis": "along c", "isotope": "63Cu", "quadrupole_coupling_size_MHz": 10.1, "highest_NQR_line_MHz": 5.04}, "Br1": {"Vzz_1e21_V_per_m2": -7.83, "asymmetry": 0.88, "isotope": "79Br", "quadrupole_coupling_size_MHz": 58.4, "highest_NQR_line_MHz": 32.8}, "Br2": {"Vzz_1e21_V_per_m2": 1.7, "asymmetry": 1.0, "isotope": "79Br", "quadrupole_coupling_size_MHz": 12.7, "highest_NQR_line_MHz": 7.3}}}, "ground_state": {"method": "r²SCAN+rVV10", "program": "dft", "energy_above_hull_meV_per_atom": 53, "magnetic_order": "none"}, "notes_on_the_results": {"notes": ["At Cu, a coarser mesh of k-points changes the gradient by 8%.", "By Löwdin's projections, Cu's d orbitals hold 9.54 electrons, and dxy + dx²−y² − (dxz + dyz)/2 − dz² is −0.04, with z along the axis of Vzz. These counts move charge from anions to cations, so they compare only between sites with like neighbours, and to about 0.03 electron. A positive imbalance makes Vzz more positive, but uneven p orbitals, which aren't counted, often outweigh it.", "At La1, La2, Br1 and Br2, a coarser mesh of k-points may change the gradient by up to a quarter, or by 0.04 × 10²¹ V/m² where it is small.", "Where the asymmetry is near 1, Vzz's sign and axis say little."]}, "run_times": {"this_property": ["r²SCAN+rVV10 single point with electric field gradients, 2 runs (20 atoms): 14 s (162 k-points) and 83 s (7×7×7 k-mesh) on 16 vCPUs.", "r²SCAN+rVV10 single point (20 atoms, 162 k-points): 64 s on 16 vCPUs (Intel Xeon).", "Together these used 43 vCPU-minutes."]}}